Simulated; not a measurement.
{"formula": "Na2S2", "space_group": "P6_3/mmc", "property": "lattice thermal conductivity", "of": {"temperature_K": 600}, "method": {"name": "the phonons' Boltzmann equation with three-phonon, four-phonon and isotope scattering, and wave-like tunnelling between branches, on forces from r²SCAN", "program": "The DFT code, phono3py 4.13 and FourPhonon 1.3, with our own scripts for the force constants", "known_error": "In our tests near 300 K, some in PBEsol, crystals that were too anharmonic for this method or had imaginary modes came out at 0.3 to 4 times the measured value."}, "notes": ["An element's sites are numbered in the order in which the structure lists them.", "Wavevectors q are in the reciprocal axes of the conventional cell.", "The remaining notes are on the crystal's structure and ground state.", "The gap in r²SCAN is typically 20 to 30% too narrow, by our tests."], "caution": "Some of these results are doubtful; see the notes after them.", "structure": {"cell": {"a": 4.457, "c": 10.214}, "sites": [["Na", "2a", 0, 0, 0], ["Na", "2c", "1/3", "2/3", 0.25], ["S", "4f", "1/3", "2/3", 0.6443]], "relaxed_in": "r²SCAN", "starting_structure": "a calculated one from the Materials Project"}, "values": {"conductivity_W_per_m_K": null}, "ground_state": {"method": "r²SCAN", "program": "dft", "energy_above_hull_meV_per_atom": 0, "magnetic_order": "none"}, "notes_on_the_results": {"notes": ["The conductivity isn't settled, since in displacements as large as thermal motion's at 600 K the cubic forces are 38.1% of the harmonic ones, and we trust force constants of the lattice at rest only up to 30%. The fitted force constants give no imaginary phonon.", "Its phonons' widths are on average 12.1% of their frequencies, where we trust this perturbation theory only up to 8%. Without four-phonon scattering, whose calculated rates are unsure once they are so high, the mean width would be 6.6%. The solution itself came to 0.98 W/(m K), as a mean over directions. That and the figures below may be far off, and count as no values. In our tests, crystals that were too anharmonic mostly came out at 0.4 to 0.9 times their measured conductivities, but CuI at 4 times. The force constants were fitted to the forces in 78 randomly displaced supercells, with Born charges found by perturbation theory with r²SCAN.", "By direction, the solution came to 1.11 W/(m K) in the plane of a and b, and 0.74 along c.", "The heat capacity is 1.85 MJ/(m³ K). In displacements as large as classical thermal motion's, the cubic forces are 38% of the harmonic ones. The strongest bonds set that figure, which says little of a loosely held atom. Over all the modes, most of which carry little heat, the phonons' widths are on average 12.1% of their frequencies, and would be 6.6% without four-phonon scattering. Four-phonon collisions make 24% of the scattering of those that carry the heat.", "Half of the heat is carried by phonons below 70 cm⁻¹, and nine tenths below 139, in a spectrum that reaches 449 and whose widest gap runs from 279 to 438. Half is carried by free paths of over 2.8 nm, in modes that hold 2.7% of the heat capacity. Half is carried by phonons that are faster than 2.6 km/s, and half by those that live longer than 1.1 ps. These medians follow whichever modes still carry the heat, so more scattering can raise them.", "By frequency, in steps of 20 cm⁻¹ from zero, the shares of the heat are 5, 22, 11, 19, 18, 9, 5, 4 and 3%, with 3% above 180. By branch, counted from the lowest at each wavevector, the first 6 carry 18, 23, 20, 8, 9 and 6%, and the other 18 together 17%.", "These are the 8 modes with the largest shares of the heat on this mesh of 1,183 wavevectors, each with its number of equivalent wavevectors, its frequency, speed and lifetime, and their joint share: branch 3 at q = (1/13, 0, 0), ×6, 35 cm⁻¹, 5.2 km/s, 6.0 ps, 5.2%; branch 2 at q = (1/13, 0, 0), ×6, 18 cm⁻¹, 2.7 km/s, 16 ps, 3.7%; branch 2 at q = (1/13, 0, 1/7), ×12, 25 cm⁻¹, 3.1 km/s, 6.3 ps, 3.2%; branch 3 at q = (1/13, 0, 1/7), ×12, 39 cm⁻¹, 4.8 km/s, 2.3 ps, 2.7%; branch 3 at q = (0, 0, 1/7), ×2, 23 cm⁻¹, 4.9 km/s, 11 ps, 2.0%; branch 1 at q = (1/13, 0, 1/7), ×12, 22 cm⁻¹, 2.6 km/s, 5.1 ps, 1.9%; branch 3 at q = (1/13, 1/13, 1/7), ×12, 61 cm⁻¹, 4.3 km/s, 2.0 ps, 1.5%; branch 2 at q = (1/13, 0, 2/7), ×12, 35 cm⁻¹, 3.0 km/s, 4.1 ps, 1.5%. The modes nearest Γ also stand for the longer waves that the mesh misses, so their shares, and those of the lowest frequencies, depend on the mesh. The four-phonon rates are sampled at random, so the lifetime and share of a mode that is scattered mostly that way can be far off.", "It would be 32% higher without four-phonon scattering, the same with one isotope of each element, and 1% higher by relaxation times. Tunnelling between modes gives 26% of it, or 0.25 W/(m K), which is left out of the shares of the heat above. Our own correction for the longest sound waves, which phono3py's mesh samples poorly, gives 7% of the conductivity. In grains of 100 nm, whose walls scatter every phonon, it is 0.93 W/(m K), or 95% as much. That includes 0.25 W/(m K) of tunnelling, which was calculated again with the walls' scattering added to the modes' widths. Of the heat in those grains, tunnelling aside, half is carried below 75 cm⁻¹ and nine tenths below 143, and the lowest three branches carry 58%. With tunnelling, the conductivity within such a grain is 1.04 W/(m K) along a, 1.04 along b and 0.69 along c. Tunnelling isn't calculated again for the mean values without four-phonon scattering and with one isotope of each element, but is held at 0.25 W/(m K).", "By the fitted force constants, the lowest optical mode at Γ is 67 cm⁻¹, moving the atoms mostly perpendicular to c, with 72% of its kinetic energy on S and 28% on Na (28% on Na2); and the lowest mode of the waves that double the cell, at A, is 41 cm⁻¹, moving the atoms mostly perpendicular to c, with 61% of its kinetic energy on S and 39% on Na (22% on Na2 and 18% on Na1). A mode can be low because its atoms are heavy, so these shares needn't show which atom is held most loosely.", "At 600 K its phonons are strongly damped. Heat then also shifts their frequencies, which is left out, and can change the value by a third or more.", "A separate calculation of its harmonic spectrum, by frozen waves, found no imaginary mode at its own wavevectors."]}, "run_times": {"this_property": ["Drawing of randomly displaced supercells: 1 s on 4 vCPUs (AMD EPYC).", "r²SCAN single point, 50 runs: from 5 s (40 atoms, 8 k-points) to 15 s (40 atoms, 30 k-points) on 16 vCPUs (AMD EPYC), summing to 6.8 min.", "r²SCAN single point, 32 runs: from 10 s (24 atoms, 16 k-points) to 18 s (32 atoms, 12 k-points) on 4 vCPUs (AMD EPYC), summing to 7.3 min.", "r²SCAN DFPT permittivity and Born charges with their ground state (8 atoms, 108 k-points, further k-points of its own for the field's response): 19 s on 4 vCPUs (AMD EPYC).", "phono3py and FourPhonon, phonon Boltzmann transport with three-phonon scattering and randomly sampled four-phonon processes, after a fit of force constants to given forces (8 atoms, 1,183 three-phonon q-points): 3.5 min on 16 vCPUs (AMD EPYC).", "Together these used 3.3 vCPU-hours."]}}